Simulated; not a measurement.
{"formula": "C17H10N4O5", "space_group": "C2/c", "property": "relaxed structure and formation energy", "method": {"name": "r²SCAN+rVV10", "program": "dft", "known_error": "On molecular and organic crystals with hydrogen in our tests, none with a Hubbard U, it put 14 formation energies 0.1 eV per atom below their measured enthalpies, and made volumes 5% too small, on average. Its competing phases and elements may have used any of our builds. Put on one zero, their energies agreed within 0.13 meV per atom in nine of ten, but about one magnetic run in fifty ended in another state."}, "notes": ["The hull is built from a list of measured and predicted phases of these elements, in the same method. Most of those were relaxed by a learned potential and then loosely by DFT, which in a few left the potential's cell as it was.", "The formation energy leaves out zero-point energy, which matters with so much hydrogen, and in our tests those of compounds rich in N–H bonds lay 0.06 to 0.19 eV per atom below their measured enthalpies.", "The cohesive energy is relative to free atoms, and not to free molecules.", "An organic compound can lie far above the hull and still keep, since its bonds change only over high barriers.", "The groups are judged by their atoms' distances, and leave out bonds to metals.", "A label such as C1 counts that element's sites, in the structure's order.", "The formation energy is relative to graphite, H₂ molecules, O₂ molecules and N₂ molecules.", "Our list of phases has no other structure of this formula, so none was compared.", "In a crystal of molecules, the gap in r²SCAN+rVV10 was typically 35 to 45% narrower than by G₀W₀ in our tests."], "values": {"formation_energy_eV_per_atom": -0.236, "energy_above_hull_meV_per_atom": 240, "cohesive_energy_eV_per_atom": 5.45, "band_gap_eV": 2.07, "gap_is_direct": false, "least_direct_gap_eV": 2.09, "density_g_per_cm3": 1.79, "volume_Å3_per_atom": 9.03, "magnetic_order": "none", "covalent_groups_of_non_metals_per_formula_unit": {"C17H10N4O5": 1}, "dimensions_of_bonding": 0, "is_polar": false, "nearest_neighbours_Å": {"H–O": 1.01, "H–N": 1.02, "C–H": 1.08, "C–O": 1.22, "C–N": 1.3, "C–C": 1.38}, "neighbours": {"C1": "1 O at 1.22 Å and 2 C at 1.49 Å", "C2, C6 and C9": "1 H at 1.08 to 1.09 Å and 2 C at 1.38 to 1.41 Å (C–C–C 119 to 121°)", "C3, C5 and C8": "3 C at 1.39 to 1.49 Å", "C4 and C7": "1 O at 1.24 to 1.33 Å, 1 N at 1.30 to 1.36 Å and 1 C at 1.44 to 1.46 Å", "H1, H4 and H5": "1 C at 1.08 to 1.09 Å", "H2": "1 O at 1.01 Å, facing 1 O at 1.54 Å (O–H···O 165°)", "H3": "1 N at 1.02 Å, facing 1 O at 1.92 Å (N–H···O 176°)", "O1 and O2": "1 C at 1.22 to 1.24 Å", "O3": "1 H at 1.01 Å and 1 C at 1.33 Å", "N1": "1 H at 1.02 Å, 1 N at 1.35 Å and 1 C at 1.36 Å (N–N–C 128°)", "N2": "1 C at 1.30 Å and 1 N at 1.35 Å (C–N–N 117°)"}, "lowest_mixture_of_other_formulas": [{"formula": "C", "share_of_atoms": 0.42}, {"formula": "NH4HCO3", "space_group": "Pccn", "share_of_atoms": 0.347, "formation_energy_eV_per_atom": -0.965, "structure_is_from": "the Materials Project"}, {"formula": "NH4CH2O2N", "space_group": "Ibam", "share_of_atoms": 0.191, "formation_energy_eV_per_atom": -0.731, "structure_is_from": "the Materials Project"}, {"formula": "N2", "space_group": "P4_2/mnm", "share_of_atoms": 0.042, "formation_energy_eV_per_atom": -0.047, "structure_is_from": "the Materials Project"}], "energy_above_that_mixture_meV_per_atom": 240}, "structure": {"cell": {"a": 11.142, "b": 10.438, "c": 11.868, "beta": 109.57}, "sites": [["C", "4e", 0, 0.095, 0.25], ["C", "8f", 0.0444, 0.0938, 0.8909], ["C", "8f", 0.0786, 0.0255, 0.3595], ["C", "8f", 0.0836, 0.2735, 0.0357], ["C", "8f", 0.1156, 0.1479, 1.0006], ["C", "8f", 0.1848, 0.0905, 0.4378], ["C", "8f", 0.2133, 0.36, 0.8073], ["C", "8f", 0.2199, 0.081, 0.0794], ["C", "8f", 0.2448, 0.4615, 0.4537], ["H", "8f", 0.0391, 0.1443, 0.6659], ["H", "8f", 0.079, 0.3794, 0.6526], ["H", "8f", 0.1457, 0.4055, 0.1694], ["H", "8f", 0.1619, 0.4123, 0.395], ["H", "8f", 0.2106, 0.1824, 0.4101], ["O", "4e", 0, 0.2123, 0.25], ["O", "8f", 0.0093, 0.3399, 0.5223], ["O", "8f", 0.1223, 0.4283, 0.729], ["N", "8f", 0.1653, 0.3184, 0.1405], ["N", "8f", 0.2381, 0.2453, 0.7785]], "relaxed_in": "r²SCAN+rVV10", "before_relaxation": {"source": "a measured one from the Crystallography Open Database", "space_group": "C2/c", "cell": {"a": 11.576, "b": 10.511, "c": 12.274, "beta": 111.72}, "sites": [["C", "4e", 0, 0.0954, 0.25], ["C", "8f", 0.0436, 0.092, 0.8897], ["C", "8f", 0.0772, 0.0255, 0.3596], ["C", "8f", 0.0818, 0.2707, 0.0311], ["C", "8f", 0.1139, 0.1464, 0.9983], ["C", "8f", 0.1819, 0.0884, 0.4376], ["C", "8f", 0.2158, 0.3606, 0.8114], ["C", "8f", 0.2169, 0.0802, 0.0762], ["C", "8f", 0.248, 0.4633, 0.4556], ["H", "8f", 0.0254, 0.1346, 0.662], ["H", "8f", 0.0902, 0.3836, 0.6732], ["H", "8f", 0.1487, 0.3916, 0.1533], ["H", "8f", 0.1781, 0.421, 0.4052], ["H", "8f", 0.2044, 0.1668, 0.4165], ["O", "4e", 0, 0.2105, 0.25], ["O", "8f", 0.0078, 0.3361, 0.5277], ["O", "8f", 0.1272, 0.4287, 0.7336], ["N", "8f", 0.1611, 0.3149, 0.1359], ["N", "8f", 0.241, 0.2482, 0.7824]]}}, "measured": ["Measured at an unlisted temperature: a = 11.576 Å, b = 10.511 Å, c = 12.274 Å and β = 111.72° (Zhou and Song, Acta Crystallographica E, 2009; COD 2224332). The relaxed volume is 6.3% smaller. In the measured cell, the relaxed fractional coordinates put every atom but H within 0.09 Å of its measured place, and every H within 0.26 Å. A measured place of H is often rough, above all where it was found with X-rays, which hardly see H and put it too near the atom that it is bonded to."], "notes_on_the_results": {"notes": ["DFT reaches this structure both by itself and after a learned potential has taken the relaxation's first steps. No distortion of lower symmetry was looked for, except any that an order of spins or orbitals brings, so the crystal may be unstable against one.", "Its volume ends 6% smaller than in the measured structure from which it began. The calculation leaves out thermal and zero-point expansion.", "The strongest bonds, judged by their lengths, form separate C₁₇H₁₀O₅N₄ groups, and the shortest contact between those is H–O at 1.54 Å. Between atoms other than H it is O–O at 2.53 Å.", "No moments survive from a start with parallel spins.", "The band gap is indirect, from a point near k = (0.75, 0, −0.44) to the zone-boundary point k = (1, 0, 0). At their nearest, the two edges' k-points lie 0.30 Å⁻¹ apart. The least direct gap lies at the zone-boundary point k = (1, 0, 0). Here k is in the reciprocal axes of the conventional cell."]}, "run_times": {"relaxation_and_ground_state": ["The learned potential PET-MAD, first guess at the structure, which DFT may not use (72 atoms): 42 s on 4 vCPUs (AMD EPYC).", "r²SCAN+rVV10 single point, 2 runs (72 atoms, 18 k-points, spin-polarised): 12 to 18 s each on 16 vCPUs.", "r²SCAN+rVV10 relaxation, 5 runs (72 atoms): from 18 s (12 k-points, 5 steps) to 43 s (18 k-points, 12 steps) on 16 vCPUs, summing to 2.3 min.", "r²SCAN+rVV10 single point with band energies, 2 runs (72 atoms, 18 k-points): 27 s (bands at 25 k-points) and 28 s (bands at 53 k-points) on 16 vCPUs (Intel Xeon).", "Together these used 63 vCPU-minutes."]}}